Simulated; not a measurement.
{"material": "amorphous Pb₄₂Ge₂₅Bi₂₁Nb₁₂ oxide", "family": "optical oxide films and glasses", "design": {"base": "Pb", "second": "Ge", "second_percent": 25, "third": "Bi", "third_percent": 21, "fourth": "Nb", "fourth_percent": 12}, "nominal_atomic_percent": {"Bi": 8.28, "Ge": 9.86, "Nb": 4.73, "O": 60.55, "Pb": 16.57}, "method": "One cell of this glass, which learned potentials quenched from the melt and DFT then relaxed. One cell's values scatter about the glass's. Springs kept the hot anions from pairing. So fast a quench leaves more disorder than a real glass has, and the composition may really crystallise or unmix. VASP then calculated the cells in r²SCAN+rVV10 at one k-point, without spin. A learned potential proposes how the ions follow a strain or a field, and directions in which it slides are pinned. That can leave one cell's modulus a fifth too high. The moduli are Voigt's averages, an upper bound. Neighbours are counted within 1.32 times the cation's usual distance to its three nearest anions, and their means are over the cations. The mean bond length averages each kind of bond's median. The formation energy is from the elements' crystals and molecules, with no correction. The electrons' responses are plain r²SCAN's. The spectrum is of independent electrons on a finer mesh, with the empty bands raised by HSE06's shift. Tauc's line is fitted where α is 30,000 to 200,000 per cm, and no gap is given where it ends well below the cells' lowest transitions. The index is at 633 nm, from ε∞ in a finite field, with that spectrum's dispersion.", "check_against_measurements": {"summary": "Against measurements on dense films and bulk glasses of oxides and oxynitrides, this method's mean error, and its root-mean-square error in a change, were: density 1% low and 5% (45 cases); Young's modulus 18% low and 21% (29 cases); index 1% high and 3% (34 cases); dielectric constant κ 3% low and 37% (76 cases); Tauc gap 13% low and 23% (31 cases, and 1 with no value). Over amorphous materials of all sorts, they were 1% high and 2% for 50 bond lengths, and 1% high and 13% for 53 coordination numbers. No formation energy or thermal conductivity was compared.", "properties": {"density": {"bar": "met", "least_change_taken_as_resolved": "12%"}, "Young's modulus": {"bar": "missed, with an error in a change of 21% (23% among films), against a bar of 11% and 64% for predicting no change", "least_change_taken_as_resolved": "26%"}, "refractive index": {"bar": "missed, with an error in a change of 4.1% among films, against a bar of 3.5% and 19% for predicting no change", "least_change_taken_as_resolved": "7%"}, "dielectric constant κ": {"bar": "missed, with an error in a change of 37% (45% among films), against a bar of 15% and 90% for predicting no change", "least_change_taken_as_resolved": "57%"}, "Tauc gap": {"bar": "missed, with an error in a change of 23%, against a bar of 9% and 39% for predicting no change", "least_change_taken_as_resolved": "26%"}, "mean bond length": {"bar": "missed, with an error in a change of 2.7% among films, against a bar of 2% and 22% for predicting no change", "least_change_taken_as_resolved": "4%"}, "mean coordination number": {"bar": "missed, with an error in a change of 13% (15% among films), against a bar of 10% and 69% for predicting no change", "least_change_taken_as_resolved": "17%"}}}, "atoms_in_the_cell": {"Bi": 9, "Ge": 10, "Nb": 5, "O": 63, "Pb": 17}, "density_g_per_cm3": 7.131, "youngs_modulus_gpa": 38.997, "mean_coordination": 4.854, "mean_bond_length_angstrom": 2.189, "formation_energy_ev_per_atom": -1.701, "bulk_modulus_gpa": 31.785, "shear_modulus_gpa": 15.051, "electronic_dielectric_constant": 4.712, "hse06_gap_between_levels_at_gamma_ev": 3.317, "failures": [], "structure_from_the_learned_potential": {"cubic_cell_side_angstrom": 12.238, "positions_angstrom": {"Bi": [[1.477, 8.483, 6.842], [6.079, 8.382, 0.846], [5.691, 7.322, 7.374], [1.387, 11.406, 1.672], [7.824, 11.131, 2.858], [12.204, 4.39, 5.927], [8.454, 7.279, 3.337], [2.898, 0.876, 11.292], [10.093, 9.913, 0.168]], "Ge": [[4.419, 10.091, 6.835], [9.513, 3.441, 8.063], [7.143, 9.909, 6.112], [3.361, 3.257, 6.666], [1.133, 4.095, 12.036], [5.454, 5.991, 10.679], [11.307, 4.918, 2.95], [5.538, 2.149, 4.473], [2.498, 0.426, 7.744], [2.925, 6.055, 5.243]], "Nb": [[10.668, 6.195, 0.374], [0.209, 11.749, 5.819], [8.739, 0.745, 10.149], [8.993, 10.046, 8.617], [8.483, 3.944, 4.555]], "O": [[9.058, 2.691, 3.474], [9.965, 2.017, 10.757], [4.709, 8.977, 8.269], [4.694, 12.19, 10.599], [5.781, 4.282, 10.459], [11.141, 3.934, 8.365], [7.405, 11.559, 9.207], [11.67, 10.404, 1.512], [6.445, 7.563, 2.709], [6.017, 0.605, 3.779], [3.276, 1.939, 8.086], [1.775, 8.788, 8.893], [1.576, 3.327, 6.681], [3.859, 6.608, 10.196], [9.992, 11.543, 9.344], [5.877, 11.144, 6.562], [3.473, 6.764, 3.72], [0.192, 5.583, 11.891], [3.599, 4.449, 5.208], [0.197, 10.429, 7.123], [2.89, 9.82, 5.986], [5.814, 6.256, 0.127], [1.607, 8.749, 2.773], [9.164, 6.544, 1.528], [1.983, 3.857, 10.508], [0.53, 1.062, 2.028], [3.358, 7.07, 6.633], [1.835, 0.446, 6.114], [10.743, 4.236, 1.432], [7.538, 8.689, 7.397], [6.872, 3.026, 5.231], [5.023, 2.937, 2.98], [7.396, 5.326, 3.749], [0.226, 10.929, 4.211], [3.412, 0.9, 1.162], [11.91, 6.441, 2.291], [5.482, 8.869, 5.802], [1.638, 11.461, 11.767], [2.094, 4.135, 1.253], [9.578, 5.648, 11.213], [0.165, 2.628, 11.935], [10.99, 7.983, 12.178], [6.531, 6.831, 9.537], [4.061, 8.406, 1.264], [4.011, 4.42, 7.879], [7.657, 9.738, 4.438], [9.12, 1.713, 8.128], [11.043, 0.667, 5.971], [10.401, 8.972, 8.347], [1.345, 0.096, 8.998], [8.414, 12.057, 11.767], [8.853, 9.458, 1.831], [1.159, 6.109, 5.411], [8.379, 9.153, 10.17], [4.361, 2.025, 5.784], [9.242, 3.811, 6.343], [3.738, 11.404, 7.947], [10.058, 5.271, 4.157], [7.24, 1.892, 10.143], [6.145, 10.682, 1.782], [8.587, 10.868, 6.771], [0.166, 3.838, 3.803], [8.367, 4.355, 9.049]], "Pb": [[3.821, 9.145, 3.434], [2.283, 5.434, 8.99], [8.925, 6.872, 9.358], [8.0, 3.764, 11.367], [5.283, 5.344, 2.606], [2.064, 6.912, 1.564], [12.18, 2.282, 9.647], [6.188, 3.599, 8.378], [11.755, 8.906, 3.298], [2.167, 2.506, 2.818], [10.833, 1.893, 1.129], [5.615, 0.538, 8.501], [0.154, 10.464, 9.554], [3.517, 8.959, 10.214], [8.833, 0.792, 6.042], [5.595, 1.119, 1.534], [6.534, 10.809, 11.141]]}}, "structure_relaxed_by_dft": {"cubic_cell_side_angstrom": 12.097, "positions_angstrom": {"Bi": [[1.361, 8.479, 6.724], [6.209, 8.192, 0.777], [5.563, 7.146, 7.247], [1.419, 11.27, 1.71], [7.759, 11.034, 2.765], [11.952, 4.337, 5.9], [8.388, 7.235, 3.379], [2.868, 0.903, 11.135], [9.958, 9.813, 0.094]], "Ge": [[4.362, 9.954, 6.69], [9.369, 3.405, 8.046], [7.102, 9.701, 6.022], [3.317, 3.306, 6.571], [1.141, 3.978, 11.878], [5.288, 5.839, 10.596], [11.245, 4.831, 2.917], [5.494, 2.096, 4.4], [2.523, 0.504, 7.659], [2.735, 6.055, 5.102]], "Nb": [[10.55, 6.117, 0.364], [0.194, 11.722, 5.72], [8.642, 0.725, 10.145], [8.986, 9.927, 8.556], [8.384, 3.883, 4.511]], "O": [[8.887, 2.602, 3.407], [9.826, 2.031, 10.751], [4.645, 8.854, 8.14], [4.664, 12.062, 10.399], [5.554, 4.116, 10.401], [10.978, 3.99, 8.33], [7.388, 11.391, 9.12], [11.472, 10.437, 1.484], [6.372, 7.508, 2.737], [5.957, 0.538, 3.706], [3.35, 2.004, 8.006], [1.741, 8.712, 8.785], [1.542, 3.436, 6.787], [3.689, 6.507, 10.215], [9.956, 11.382, 9.384], [5.868, 10.975, 6.452], [3.295, 6.758, 3.58], [0.158, 5.437, 11.677], [3.432, 4.446, 5.067], [0.187, 10.523, 7.118], [2.83, 9.768, 5.822], [5.834, 6.053, 0.158], [1.593, 8.778, 2.464], [9.067, 6.45, 1.555], [1.914, 3.737, 10.293], [0.541, 1.083, 2.169], [3.184, 7.042, 6.514], [1.779, 0.62, 6.066], [10.643, 4.136, 1.417], [7.465, 8.439, 7.268], [6.787, 2.958, 5.243], [5.067, 2.916, 2.891], [7.292, 5.282, 3.794], [0.302, 10.738, 4.202], [3.398, 0.858, 1.177], [11.838, 6.341, 2.236], [5.417, 8.721, 5.657], [1.668, 11.291, 11.634], [2.138, 4.1, 1.209], [9.389, 5.63, 11.096], [0.252, 2.45, 11.834], [10.966, 7.89, 12.083], [6.344, 6.672, 9.422], [4.142, 8.29, 1.106], [3.981, 4.533, 7.726], [7.666, 9.609, 4.351], [9.054, 1.655, 8.12], [10.857, 0.766, 5.774], [10.388, 8.839, 8.28], [1.473, 0.183, 9.015], [8.31, 11.841, 11.751], [8.737, 9.296, 1.779], [0.966, 6.116, 5.322], [8.307, 8.968, 10.062], [4.235, 2.031, 5.638], [9.107, 3.763, 6.32], [3.718, 11.298, 7.792], [9.994, 5.161, 4.146], [7.117, 1.805, 10.144], [6.074, 10.521, 1.688], [8.563, 10.644, 6.71], [0.227, 3.746, 3.794], [8.185, 4.268, 9.026]], "Pb": [[3.896, 9.096, 3.26], [2.126, 5.413, 8.846], [8.781, 6.751, 9.172], [7.831, 3.745, 11.364], [5.175, 5.305, 2.59], [2.082, 6.896, 1.339], [12.023, 2.245, 9.527], [6.038, 3.528, 8.32], [11.625, 8.793, 3.153], [2.216, 2.5, 2.845], [10.714, 1.789, 1.21], [5.643, 0.505, 8.305], [0.239, 10.39, 9.574], [3.485, 8.869, 10.136], [8.651, 0.763, 6.021], [5.564, 1.111, 1.44], [6.376, 10.662, 11.008]]}}, "run_times": ["melt and quench on the learned potential PET-MAD-S 1.6 (with VASP's single points, to correct its pressure), 6 runs (96 to 104 atoms): 4,511 to 7,278 s each on 4 vCPUs (Intel Xeon).", "r²SCAN+rVV10 relaxation in VASP, 6 runs (96 to 104 atoms): 1,008 to 5,805 s each on 16 vCPUs (AMD EPYC, Intel Xeon).", "r²SCAN response to a field in VASP, with no result, 2 runs: 10,348 to 12,627 s each on 16 vCPUs (AMD EPYC).", "r²SCAN+rVV10 elastic constants in VASP, 6 runs (96 to 104 atoms): 1,622 to 3,534 s each on 16 vCPUs (AMD EPYC, Intel Xeon).", "HSE06 levels in VASP, 4 runs (96 to 104 atoms): 281 to 514 s each on 16 vCPUs (AMD EPYC, Intel Xeon).", "r²SCAN optical spectrum in VASP, 4 runs (96 to 104 atoms): 987 to 1,799 s each on 16 vCPUs (AMD EPYC).", "r²SCAN response to a field in VASP, 2 runs (99 to 104 atoms): 7,130 to 10,035 s each on 16 vCPUs (AMD EPYC).", "a step, with no result, 2 runs: 4,957 to 18,233 s each on 16 vCPUs (AMD EPYC, Intel Xeon).", "r²SCAN+rVV10 force constants in VASP (104 atoms): 1,416 s on 16 vCPUs (Intel Xeon)."]}